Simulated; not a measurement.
{"formula": "TlCd(NO2)3", "space_group": "R3", "property": "point defect", "of": {"defect": "Tl vacancy"}, "method": {"name": "HSE06 supercell at one k-point, with the atoms held where r²SCAN left them after a search in PBEsol, and corrected for its size", "program": "VASP 6.6.1, with our DFT code for the band gap and the permittivities, and pydefect 0.10.1 for the correction", "known_error": "This sort of defect wasn't checked systematically, but donors' levels deeper than 0.1 eV were 0.3 eV from measured ones on average, and anion vacancies' 0.5 eV; it binds localised holes less deeply than our study in r²SCAN, by up to 2 eV in the widest gaps."}, "notes": ["Charges from +1 to −1 were calculated, in a supercell of 88 atoms whose images lie 10.7 Å apart. There, at one mean-value k-point, away from Γ, VASP relaxed eight defect structures with PBEsol, and then, with r²SCAN, the best at each charge that the defect held. A relaxation stops, often at its first step in the second functional, once it is predicted to gain under 4 meV more in the first or 8 meV in the second, and that gain is counted. One that runs out of steps may have up to 50 meV left. The size correction (after Kumagai and Oba) uses a static permittivity of 10.5 to 10.8 by axis.", "In such a compound of Tl, HSE06's gap may be too wide as well as too narrow, and the levels' depths err with it.", "The remaining notes are on the crystal's structure and ground state.", "The gap of an oxide of Zn, Cd, In or tetravalent Sn in r²SCAN is often half the real one.", "With spin–orbit coupling a gap in r²SCAN is usually too narrow, so it needn't be nearer the real one than the gap without."], "caution": "Some of these results are doubtful; see the notes after them.", "structure": {"cell": {"a": 7.615, "c": 9.151}, "sites": [["Tl", "3a", 0, 0, 0], ["Cd", "3a", 0, 0, 0.4758], ["N", "9b", 0.1699, 0.7814, 0.32], ["O", "9b", 0.0013, 0.7671, 0.2945], ["O", "9b", 0.1119, 0.3764, 0.4265]], "relaxed_in": "r²SCAN", "starting_structure": "a calculated one from the Materials Project"}, "values": {"host_band_gap_eV": 3.85, "stable_charges": [0, -1], "further_charges_may_be_stable": true, "transition_levels": [{"charges": "0/-1", "above_valence_band_eV": null, "below_conduction_band_eV": null}]}, "ground_state": {"method": "r²SCAN", "program": "our DFT code", "energy_above_hull_meV_per_atom": 106, "magnetic_order": "none"}, "notes_on_the_results": {"notes": ["VASP then ran HSE06 on two of the defect's structures and on the perfect cell, with the atoms held. Those are the states that were stable in r²SCAN or might become so, and the hybrid hasn't tested any other charge. The valence-band top is the perfect cell's highest level, moved by r²SCAN's step from its k-point to the true top, and the gap of 3.9 eV is HSE06's by our DFT code. These values leave out spin–orbit coupling, which narrows the ground state's gap by 0.14 eV.", "As the Fermi level rises through the gap, the defect's charge goes from 0 to −1. (0/−1) isn't settled: at a charge of 0, the study in r²SCAN, with self-interaction taken out, traps its hole, and the hybrid binds it less than that study does, and by under 0.6 eV if at all, on a structure from that study. It isn't known whether the defect can turn positive.", "Counting from the valence-band top, the study from r²SCAN's energies, in the same gap, has (0/−1) at 1.09 eV. That study's energy at a charge of 0 isn't plain r²SCAN's, whose self-interaction tends to spread a carrier. The trapped hole's energy is taken from its orbital, as calculated in the same structure without that carrier.", "At a charge of −1, its 12 nearest O (at first 2.97 to 3.35 Å away) move about 0.15 Å outwards.", "With self-interaction taken out, the study in r²SCAN traps a hole 1.09 eV from the valence-band top, at a charge of 0. Methods can differ by half an eV or more on such a carrier, even on one structure.", "These further numbers aren't settled. A state at a charge of 0 isn't counted, since a carrier is bound less than in r²SCAN with its self-interaction taken out. If it is counted, then by HSE06's own states, at 0 and −1, (0/−1) lies 0.43 eV above the valence-band top.", "No starting structure put a second hole into the first one's distortion, so a state with two may lie lower than any here, which would deepen its level or add one.", "The remaining notes are on the crystal's structure and ground state.", "Learned potentials relaxed some other structures of this formula and put them higher, and DFT didn't calculate them, so one may still be lower."]}, "run_times": {"this_property": ["Our DFT code, r²SCAN single point (11 atoms, 250 k-points): 20 s on 4 vCPUs (Intel Xeon).", "Our DFT code, HSE06 single point with band energies (11 atoms, 54 k-points, bands at 2 k-points): 25 s on 16 vCPUs (AMD EPYC).", "Our DFT code, r²SCAN single point with band energies (11 atoms, 128 k-points, bands at 4 k-points): 13 s on 4 vCPUs (Intel Xeon).", "Our DFT code, r²SCAN DFPT Γ-point phonons, permittivity and Born charges with their ground state (11 atoms, 108 k-points, further k-points of its own for the field's response): 20 s on 16 vCPUs (AMD EPYC).", "pydefect, finite-size charge corrections, 17 runs: 2 to 6 s each on 4 vCPUs (AMD EPYC), summing to 49 s.", "Its runs, timed or not, include those on the perfect crystal, and the semilocal search for the defect's structures."]}}